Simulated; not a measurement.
{"formula": "Sc2NiP", "space_group": "Amm2", "property": "plasma frequency and Fermi velocity", "method": {"name": "r²SCAN", "program": "The DFT code and BoltzTraP2 26.3.1", "known_error": "In our tests on 28 metals, its plasma frequencies missed the measured ones by 13% in the median and were mostly too high, most of all in the magnets Fe and FeSn, at 1.7 and 2.6 times the measured."}, "notes": ["BoltzTraP2 interpolated the bands from 496 irreducible k-points. The sums over the Fermi surface are at 300 K, without spin–orbit coupling. The plasma frequency is Drude's, unscreened. All electrons are taken to have one mean free path λ, which isn't calculated. Correlations that make electrons heavier are left out."], "values": {"plasma_frequency_eV": 3.0, "rms_fermi_velocity_1e5_m_per_s": 3.52, "resistivity_times_mean_free_path_1e-16_ohm_m2": 20.4, "lowest_plasma_frequency_eV": 2.08, "highest_plasma_frequency_eV": 4.11, "resistivity_times_mean_free_path_along_best_axis_1e-16_ohm_m2": 11.7, "resistivity_times_mean_free_path_along_worst_axis_1e-16_ohm_m2": 36.2}, "structure": {"cell": {"a": 3.755, "b": 3.654, "c": 9.736}, "sites": [["Sc", "2a", 0, 0, 0], ["Sc", "2b", 0.5, 0, 0.2834], ["Ni", "2a", 0, 0, 0.7174], ["P", "2b", 0.5, 0, 0.5699]], "relaxed_in": "r²SCAN", "starting_structure": "a calculated one from the Alexandria database"}, "ground_state": {"method": "r²SCAN", "program": "dft", "energy_above_hull_meV_per_atom": 0, "magnetic_order": "none"}, "notes_on_the_results": {"notes": ["The plasma frequency is 4.11 eV along b, 2.39 along a and 2.08 along c, with a root mean square of 3.00. On their own k-mesh, these sums have 0.46 states per eV and atom at the Fermi level.", "The resistivity times λ is 11.7 × 10⁻¹⁶ Ω m² along b, 29.3 along a and 36.2 along c, with a harmonic mean of 20.4."]}, "run_times": {"this_property": ["r²SCAN single point with band energies, 3 runs (4 atoms, 672 k-points): from 16 s (bands at 192 k-points) to 21 s (bands at 496 k-points) on 4 vCPUs (AMD EPYC), summing to 55 s.", "BoltzTraP2, band interpolation and Boltzmann transport, 2 runs (4 atoms, 4 bands): 3 s (192 irreducible k-points) and 4 s (496 irreducible k-points) on 4 vCPUs (AMD EPYC).", "Together these used 4.1 vCPU-minutes."]}}